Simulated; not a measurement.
{"formula": "MnF3·3H2O", "space_group": "P2_1/c", "property": "electric field gradients and quadrupole couplings", "method": {"name": "r²SCAN+U+rVV10 (U = 1.7 eV on Mn)", "program": "dft", "known_error": "In our tests on 74 crystals, none a known magnet or with a U, 83 quadrupole couplings lay typically 10% from the measured ones, but small ones can be far off, and in four salts with nearly degenerate d orbitals Fe's Mössbauer splittings were mostly 1.6 to 3 times too large."}, "notes": ["The gradients are for atoms at rest. Vzz is the tensor's principal value of largest size. A coupling is the size of eQVzz/h, for the isotope's tabulated quadrupole moment Q (Stone, IAEA, INDC(NDS)-0833, 2021). A site's number counts its element's sites in the structure's order.", "The gradients are those of the magnetic state, whose order, uneven filling of the orbitals or slight distortion can give a site a gradient or an asymmetry that the structure's symmetry forbids. Where it makes a site's atoms differ, the largest is given. An NQR line leaves out the hyperfine field of that order, which would split it.", "Our tests had no ²H. Where water or a CH₃, NH₃ or NH₄ group turns, a measured coupling is an average, and can be far smaller.", "The remaining notes are on the crystal's structure and ground state.", "In our tests on oxides, the gap in r²SCAN with a U missed measured ones by 0.5 eV on average, and was about as often too wide as too narrow.", "r²SCAN+U+rVV10 can choose the wrong magnetic order, or give one to a crystal that really has none."], "caution": "Some of these results are doubtful; see the notes after them.", "values": {"sites": {"Mn1": {"Vzz_1e21_V_per_m2": 7.0, "asymmetry": 0.81, "Vzz_axis": "towards a neighbouring F", "isotope": "55Mn", "quadrupole_coupling_size_MHz": 55.8, "highest_NQR_line_MHz": 15.3}, "Mn2": {"Vzz_1e21_V_per_m2": -8.42, "asymmetry": 0.25, "Vzz_axis": "at 89° to its shortest bond (to F)", "isotope": "55Mn", "quadrupole_coupling_size_MHz": 67.1, "highest_NQR_line_MHz": 19.9}, "O1": {"Vzz_1e21_V_per_m2": -14.5, "asymmetry": 0.62, "isotope": "17O", "quadrupole_coupling_size_MHz": 8.97, "highest_NQR_line_MHz": 2.53}, "O2": {"Vzz_1e21_V_per_m2": -13.3, "asymmetry": 0.57, "isotope": "17O", "quadrupole_coupling_size_MHz": 8.22, "highest_NQR_line_MHz": 2.33}, "O3": {"Vzz_1e21_V_per_m2": -13.7, "asymmetry": 0.74, "isotope": "17O", "quadrupole_coupling_size_MHz": 8.45, "highest_NQR_line_MHz": 2.33}, "H1": {"Vzz_1e21_V_per_m2": 3.37, "asymmetry": 0.14, "isotope": "2H", "quadrupole_coupling_size_MHz": 0.233, "highest_NQR_line_MHz": 0.183}, "H2": {"Vzz_1e21_V_per_m2": 3.54, "asymmetry": 0.14, "isotope": "2H", "quadrupole_coupling_size_MHz": 0.245, "highest_NQR_line_MHz": 0.192}, "H3": {"Vzz_1e21_V_per_m2": 3.18, "asymmetry": 0.13, "isotope": "2H", "quadrupole_coupling_size_MHz": 0.22, "highest_NQR_line_MHz": 0.172}, "H4": {"Vzz_1e21_V_per_m2": 3.69, "asymmetry": 0.11, "isotope": "2H", "quadrupole_coupling_size_MHz": 0.255, "highest_NQR_line_MHz": 0.199}, "H5": {"Vzz_1e21_V_per_m2": 3.63, "asymmetry": 0.12, "isotope": "2H", "quadrupole_coupling_size_MHz": 0.251, "highest_NQR_line_MHz": 0.196}, "H6": {"Vzz_1e21_V_per_m2": 3.25, "asymmetry": 0.12, "isotope": "2H", "quadrupole_coupling_size_MHz": 0.224, "highest_NQR_line_MHz": 0.175}, "F1": {"Vzz_1e21_V_per_m2": 10.5, "asymmetry": 0.3}, "F2": {"Vzz_1e21_V_per_m2": 8.78, "asymmetry": 0.5}, "F3": {"Vzz_1e21_V_per_m2": 9.84, "asymmetry": 0.41}}}, "structure": {"cell": {"a": 6.329, "b": 9.332, "c": 8.475, "beta": 99.73}, "sites": [["Mn", "2a", 0, 0, 0], ["Mn", "2d", 0.5, 0, 0.5], ["O", "4e", 0.0629, 0.0623, 0.7709], ["O", "4e", 0.2721, 0.6151, 0.5345], ["O", "4e", 0.3386, 0.1875, 0.3937], ["H", "4e", 0.0455, 0.5753, 0.8254], ["H", "4e", 0.2019, 0.046, 0.7384], ["H", "4e", 0.2631, 0.7195, 0.5162], ["H", "4e", 0.2596, 0.1844, 0.2848], ["H", "4e", 0.2565, 0.246, 0.4569], ["H", "4e", 0.378, 0.5976, 0.6319], ["F", "4e", 0.1478, 0.1555, 0.0884], ["F", "4e", 0.2429, 0.6061, 0.9758], ["F", "4e", 0.4582, 0.056, 0.702]], "relaxed_in": "r²SCAN+U+rVV10 (U = 1.7 eV on Mn)", "starting_structure": "a measured one from the Crystallography Open Database"}, "ground_state": {"method": "r²SCAN+U+rVV10", "program": "dft", "energy_above_hull_meV_per_atom": 0, "magnetic_order": "ferromagnetic", "kind_of_order_is_decided_in_this_method": false}, "notes_on_the_results": {"notes": ["By Löwdin's projections, Mn1's d orbitals hold 4.88 electrons, and dxy + dx²−y² − (dxz + dyz)/2 − dz² is +0.48, with z along the axis of Vzz; Mn2's d orbitals hold 4.87 electrons, and dxy + dx²−y² − (dxz + dyz)/2 − dz² is −0.54, with z along the axis of Vzz. These counts move charge from anions to cations, so they compare only between sites with like neighbours, and to about 0.03 electron. A positive imbalance makes Vzz more positive, but uneven p orbitals, which aren't counted, often outweigh it.", "Where the asymmetry is near 1, Vzz's sign and axis say little.", "The remaining notes are on the crystal's structure and ground state.", "The magnetic order is undecided, since the lowest states are too close to rank with confidence.", "The electrons with a U may settle in several states, and this is the lowest that a search found in this cell."]}, "run_times": {"this_property": ["r²SCAN+U+rVV10 single point with electric field gradients (52 atoms, 80 k-points, spin-polarised): 67 s on 16 vCPUs (AMD EPYC).", "r²SCAN+U+rVV10 single point (52 atoms, 80 k-points, spin-polarised): 70 s on 16 vCPUs (AMD EPYC).", "Together these used 37 vCPU-minutes."]}}